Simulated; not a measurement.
{"conductor": "RuAl (CsCl type)", "grain_boundary": "asymmetric 34.3° tilt boundary about [110], (-6 6 5)/(1 -1 -3)", "series": ["Asymmetric tilt boundaries about [110] in RuAl (CsCl type)", "The asymmetric 34.3° tilt boundary about [110], (-6 6 5)/(1 -1 -3) in cubic conductors"], "method_of_the_energies": "Plane-wave PAW DFT in our DFT code, at 0 K, without vibrations or spin–orbit coupling. The periodic cell has 324 atoms, and two boundaries about 25 Å apart, which an inversion makes alike. r²SCAN relaxed its atoms (to 0.015 eV/Å, on a coarser mesh, and without the program's test for saddles) and its third vector. The energies are single points on a mesh of 22 k-points in the whole zone, in a single layer along the normal, with a Gaussian smearing of 0.15 eV extrapolated to none, and with the search for lower electronic states on. Those in PBEsol and RPBE are on r²SCAN's structures, scaled evenly to each method's own bulk volume. The plane waves fade out smoothly around 450 eV in r²SCAN, 450 eV in PBEsol and 450 eV in RPBE. The boundary's energy is the excess over the perfect crystal, strained as each grain is, on the same k-points in the plane, so that much of their error cancels.", "method_of_the_resistance": "Landauer transmission at zero bias between two semi-infinite perfect crystals, from plane-wave PAW DFT in our DFT code, in r²SCAN, PBEsol and LAK (the meta-GGA of Lebeda, Aschebrock and Kümmel), all on one structure. The junction's potential comes from a slab of 362 atoms, with about 15 Å or more of each crystal, k-points that span 38 Å or more, a Gaussian smearing of 0.1 eV and no search for lower electronic states. Each crystal's potential comes from a bulk run of its own. The plane waves fade out smoothly around 450 eV in r²SCAN, 360 eV in PBEsol and 570 eV in LAK. The conductance per area, G, is averaged over the electrons' energies at 300 K, with the atoms at rest, and is summed over 68 inequivalent k-points in r²SCAN, on a fixed mesh of 22×6. With G₁ and G₂ the perfect crystals' ballistic conductances, the specific resistance is 1/G − (1/G₁ + 1/G₂)/2, a formula that takes the arriving electrons' directions to be randomised. 1 fΩ m² is 10⁻¹⁵ Ω m². The junction is one boundary of the periodic cell, cut midway to the next on each side, and not relaxed again. The program's second, refined self-consistent run was left out.", "structure_found_by": "Learned potentials only proposed the structures. 4 independent searches, and one more from their best, made 12,071 trials on the learned NEP89 and PET-MAD-XS, many with annealing, that varied the grains' slide and the boundary's number of atoms, and exchanged unlike atoms, at the crystal's own composition. The learned PET-MAD ranked the best, and another learned potential annealed the lowest again. r²SCAN relaxed 13 candidates, and this is the lowest that ended soundly, as the relaxation's mesh ranked them. No larger repeat was tried, and the search kept the boundary to a layer about 10 Å thick.", "tests": "These tests began from our usual meshes, which have a single layer of k-points along the normal. We tested one randomly drawn high-angle boundary in each of nine conductors, in r²SCAN. Grains about 1.7 times as thick changed the energy by at most 3%. Outside MoSi2, they changed the resistance by 4% in Cu and by under 2% in the rest. In six, 18 Å of each crystal in place of 11, and a finer sum over k-points, each changed the resistance by under 1%. MoSi2's changed by 7% with a longer slab and by 2% with a finer sum. Searches twice as long, from other seeds, changed the energy by at most 1.9% for eight boundaries in elemental metals and eight in compounds, but two of their resistances by 5 and 9%. For one boundary each in CoAl, RhAl, IrAl, NiSi and NiSi2, 22 Å of each crystal in place of 15 changed the resistance by at most 0.4%, though a crystal's potential had strayed by up to 0.5 eV. On 15 ordered grain boundaries in 11 conductors, 25 Å of each crystal in the slab changed the resistance by at most 0.5%. As a second code, SIESTA with TBtrans repeated 21 of our smaller general boundaries and faults in PBEsol, on the same structures and by the same formula. Of those, 9 had guests, and all were drawn at random. Our DFT code's whole resistance differed from SIESTA's by a median 0.9%, and by at most 19%.", "lab_check": "We found no usable measurement of the resistance of a boundary or fault in such a compound. On elemental metals' clean boundaries this method missed its lab check, as in earlier studies, since real polycrystals resisted up to several times as much. These energies haven't been compared with measurements.", "geometry": {"chosen": "As one of a series of tilts about [110], with unlike planes on the two sides.", "lower grain": {"plane": "(-6 6 5)", "along_x": "[-1 -1 0]"}, "upper grain": {"plane": "(1 -1 -3)", "along_x": "[-1 -1 0]"}, "disorientation_deg": 34.3, "that_smallest_equivalent_rotation's_axis_from_the_boundary's_normal_deg": 90, "within_Brandon's_limit_of": "Σ27, at 2.7° from it", "largest_strain_of_either_grain_in_the_plane_percent": 0.51, "r²SCAN_lattice_constants_A": [2.983, 2.983, 2.983]}, "energy_J_m2": {"r²SCAN": 1.76, "PBEsol": 1.8, "RPBE": 1.6}, "resistance": {"r²SCAN": {"specific_resistance_fOhm_m2": 1.44, "conductance_per_fOhm_m2": 0.4604, "perfect_crystal's_ballistic_conductance_per_fOhm_m2": {"lower grain": 1.39, "upper grain": 1.34}, "percent_of_channels_reflected": {"lower grain": 66.8, "upper grain": 65.5}, "percent_that_must_reflect_for_want_of_a_channel_at_the_same_wavevector_of_this_cell": {"lower grain": 8.0, "upper grain": 4.0}, "change_in_the_resistance_on_every_other_k_point_percent": 0.7}, "PBEsol": {"specific_resistance_fOhm_m2": 1.37, "conductance_per_fOhm_m2": 0.4752, "perfect_crystal's_ballistic_conductance_per_fOhm_m2": {"lower grain": 1.38, "upper grain": 1.34}, "percent_of_channels_reflected": {"lower grain": 65.7, "upper grain": 64.5}, "percent_that_must_reflect_for_want_of_a_channel_at_the_same_wavevector_of_this_cell": {"lower grain": 8.0, "upper grain": 5.0}, "change_in_the_resistance_on_every_other_k_point_percent": 1.3}, "LAK": {"specific_resistance_fOhm_m2": 1.53, "conductance_per_fOhm_m2": 0.4412, "perfect_crystal's_ballistic_conductance_per_fOhm_m2": {"lower grain": 1.38, "upper grain": 1.32}, "percent_of_channels_reflected": {"lower grain": 68.0, "upper grain": 66.7}, "percent_that_must_reflect_for_want_of_a_channel_at_the_same_wavevector_of_this_cell": {"lower grain": 8.0, "upper grain": 4.0}, "change_in_the_resistance_on_every_other_k_point_percent": 0.6}}, "its_range_across_methods_as_percent_of_their_mean": 10.9, "resistivity_that_one_such_boundary_across_a_line_every_10_nm_would_add_uOhm_cm": {"r²SCAN": 14.4, "PBEsol": 13.7, "LAK": 15.3}, "resistance_over_that_of_a_wall_that_scatters_every_electron_at_random": {"r²SCAN": 2.0, "PBEsol": 1.9, "LAK": 2.1}, "copper_by_the_same_methods": {"of": "the same boundary", "specific_resistance_fOhm_m2": {"r²SCAN": 0.179, "PBEsol": 0.178, "LAK": 0.183}, "this_one's_over_that": {"r²SCAN": 8.0, "PBEsol": 7.7, "LAK": 8.4}}, "another_form_of_this_boundary": {"about": "In r²SCAN, the next form, as the relaxation's mesh ranked them.", "energy_J_m2": 1.8, "specific_resistance_fOhm_m2": 1.43}, "the_boundary": {"about": "In r²SCAN, against the perfect crystal with as many atoms. An atom is disturbed if its dozen or so nearest neighbours lie, as a root mean square, over 0.26 Å from their places on either side, where one of the wrong element counts as missing.", "repeat's_area_A2": 88.1, "excess_volume_A3_per_A2": 0.37, "disturbed_atoms_per_nm2": 38.6, "thickness_of_their_layer_A": 7.7, "change_in_pairs_within_2.78_A_per_nm2": {"Al–Al": 11.4, "Al–Ru": -37.5, "Ru–Ru": 9.1}, "shortest_distances_A": {"Al–Al": {"here": 2.47, "in_the_bulk": 2.98}, "Al–Ru": {"here": 2.31, "in_the_bulk": 2.58}, "Ru–Ru": {"here": 2.36, "in_the_bulk": 2.98}}, "roomiest_hole's_distance_to_its_atoms_A": {"here": 2.15, "in_the_bulk": 1.67}}, "structure": {"repeat_in_the_plane_A": [[4.2186, 0.0, 0.0], [2.1093, 20.881, 0.0]], "lower_crystal": {"fills_the_heights_below_A": -0.076, "vectors_A": [[-4.2186, 0.0, 0.0], [-2.1093, -20.881, 0.0], [-2.1093, -3.6592, 0.3024]], "atoms_A": [["Ru", 2.109, -1.292, -0.756], ["Al", 0.0, 0.0, 0.0]]}, "atoms_between_A": [["Al", 0.0, 0.0, 0.0], ["Ru", 2.109, 8.614, 0.163], ["Al", 4.218, 17.214, 0.284], ["Ru", 4.219, 4.961, 0.477], ["Al", 2.109, 13.555, 0.592], ["Ru", 2.109, 1.297, 0.763], ["Al", 4.218, 9.905, 0.907], ["Ru", 2.109, 18.508, 1.042], ["Al", 2.109, 6.254, 1.238], ["Ru", 4.218, 14.847, 1.34], ["Al", 4.218, 2.593, 1.519], ["Ru", 2.108, 11.193, 1.668], ["Al", 4.218, 19.802, 1.797], ["Ru", 4.218, 7.542, 1.982], ["Al", 2.109, 16.139, 2.093], ["Ru", 2.108, 3.889, 2.291], ["Al", 4.217, 12.486, 2.409], ["Ru", 4.218, 0.221, 2.562], ["Al", 2.108, 8.829, 2.737], ["Ru", 4.218, 17.431, 2.853], ["Al", 4.217, 5.186, 3.056], ["Ru", 2.108, 13.774, 3.165], ["Al", 2.108, 1.518, 3.326], ["Ru", 4.217, 10.126, 3.481], ["Al", 2.109, 18.724, 3.596], ["Ru", 2.108, 6.467, 3.821], ["Al", 4.217, 15.063, 3.906], ["Ru", 4.218, 2.82, 4.082], ["Al", 2.108, 11.408, 4.244], ["Ru", 4.218, 20.025, 4.354], ["Al", 4.217, 7.763, 4.546], ["Ru", 2.108, 16.352, 4.665], ["Al", 2.108, 4.113, 4.878], ["Ru", 4.217, 12.703, 4.984], ["Al", 4.217, 0.444, 5.12], ["Ru", 2.108, 9.043, 5.312], ["Al", 4.217, 17.649, 5.416], ["Ru", 4.217, 5.408, 5.642], ["Al", 2.108, 13.983, 5.746], ["Ru", 2.108, 1.741, 5.885], ["Al", 4.217, 10.342, 6.057], ["Ru", 2.108, 18.946, 6.142], ["Al", 2.108, 6.689, 6.436], ["Ru", 4.218, 15.274, 6.472], ["Al", 4.217, 3.039, 6.628], ["Ru", 2.108, 11.623, 6.813], ["Al", 4.217, 20.241, 6.902], ["Ru", 4.218, 7.97, 7.103], ["Al", 2.108, 16.572, 7.235], ["Ru", 2.108, 4.343, 7.482], ["Al", 4.217, 12.917, 7.571], ["Ru", 4.217, 0.666, 7.672], ["Al", 2.108, 9.271, 7.884], ["Ru", 4.217, 17.86, 7.966], ["Al", 4.217, 5.676, 8.28], ["Ru", 2.108, 14.209, 8.313], ["Al", 2.108, 1.948, 8.465], ["Ru", 4.217, 10.544, 8.636], ["Al", 2.108, 19.15, 8.663], ["Al", 4.218, 15.508, 9.032], ["Ru", 2.108, 6.958, 9.061], ["Ru", 4.218, 3.269, 9.157], ["Al", 2.108, 11.823, 9.355], ["Ru", 4.217, 20.431, 9.447], ["Al", 4.217, 8.198, 9.58], ["Ru", 2.108, 16.788, 9.812], ["Al", 2.109, 4.673, 10.066], ["Ru", 4.217, 13.177, 10.16], ["Al", 4.218, 0.904, 10.23], ["Al", 4.218, 18.072, 10.541], ["Ru", 2.107, 9.373, 10.652], ["Al", 2.108, 14.452, 10.931], ["Ru", 2.108, 2.194, 11.033], ["Al", 4.217, 10.873, 11.138], ["Ru", 2.108, 19.355, 11.253], ["Ru", 4.219, 6.085, 11.265], ["Al", 4.217, 3.562, 11.53], ["Ru", 4.217, 15.738, 11.625], ["Al", 4.218, 20.756, 11.837], ["Ru", 2.107, 12.054, 11.876], ["Al", 4.218, 8.496, 12.166], ["Al", 2.108, 17.071, 12.345], ["Ru", 2.108, 4.317, 12.629], ["Al", 4.217, 13.404, 12.749], ["Al", 2.109, 6.826, 12.847], ["Ru", 2.109, 9.509, 13.274], ["Ru", 2.109, 20.565, 13.274], ["Ru", 4.219, 18.606, 13.427], ["Ru", 4.22, 2.149, 13.503], ["Al", 4.218, 16.131, 13.896], ["Ru", 2.109, 14.603, 13.898], ["Al", 4.218, 4.912, 13.927], ["Al", 2.109, 11.922, 14.206], ["Ru", 4.218, 7.432, 14.297], ["Ru", 2.109, 0.297, 14.455], ["Al", 2.11, 2.96, 14.812], ["Al", 4.218, 9.959, 14.841], ["Al", 2.109, 16.947, 15.094], ["Ru", 2.108, 5.551, 15.238], ["Ru", 4.218, 12.607, 15.262], ["Ru", 2.109, 19.382, 15.334], ["Al", 2.109, 8.084, 15.642], ["Al", 4.218, 1.075, 15.867], ["Al", 4.217, 14.925, 16.048], ["Ru", 4.218, 3.594, 16.152], ["Ru", 4.218, 17.537, 16.192], ["Ru", 2.109, 10.583, 16.196], ["Al", 4.218, 6.128, 16.595], ["Al", 2.109, 13.092, 16.721], ["Al", 4.218, 20.03, 16.756], ["Ru", 4.218, 8.647, 17.052], ["Ru", 2.109, 1.692, 17.092], ["Ru", 2.108, 15.593, 17.173], ["Al", 2.109, 4.235, 17.494], ["Al", 4.218, 11.175, 17.543], ["Al", 2.108, 18.107, 17.674], ["Ru", 2.108, 6.765, 17.95], ["Ru", 2.108, 20.644, 18.038], ["Ru", 4.218, 13.665, 18.115], ["Al", 2.108, 9.279, 18.429], ["Al", 4.217, 2.321, 18.45], ["Al", 4.217, 16.226, 18.529], ["Ru", 4.217, 4.855, 18.864], ["Ru", 2.108, 11.79, 18.946], ["Ru", 4.217, 18.742, 18.969], ["Al", 4.217, 7.381, 19.317], ["Al", 2.108, 0.416, 19.374], ["Al", 2.108, 14.319, 19.431], ["Ru", 2.108, 2.962, 19.779], ["Ru", 4.217, 9.897, 19.803], ["Ru", 2.108, 16.844, 19.883], ["Al", 2.108, 5.488, 20.218], ["Al", 2.108, 19.391, 20.303], ["Al", 4.217, 12.411, 20.325], ["Ru", 2.107, 8.009, 20.689], ["Ru", 4.217, 1.051, 20.711], ["Ru", 4.218, 14.95, 20.777], ["Al", 4.217, 3.585, 21.134], ["Al", 2.108, 10.53, 21.177], ["Al", 4.217, 17.485, 21.22], ["Ru", 4.217, 6.117, 21.581], ["Ru", 4.217, 20.026, 21.641], ["Ru", 2.108, 13.055, 21.671], ["Al", 2.108, 1.684, 22.05], ["Al", 4.217, 8.64, 22.052], ["Al", 2.108, 15.588, 22.124], ["Ru", 2.108, 4.217, 22.489], ["Ru", 4.217, 11.16, 22.547], ["Ru", 2.107, 18.124, 22.56], ["Al", 2.108, 6.744, 22.942], ["Al", 2.108, 20.664, 22.976], ["Al", 4.217, 13.691, 23.018], ["Ru", 4.217, 2.316, 23.404], ["Ru", 2.108, 9.27, 23.418], ["Ru", 4.217, 16.221, 23.472], ["Al", 4.217, 4.85, 23.837], ["Al", 4.217, 18.759, 23.899], ["Al", 2.108, 11.795, 23.906], ["Ru", 4.217, 7.377, 24.301], ["Ru", 2.108, 0.415, 24.322], ["Ru", 2.107, 14.327, 24.371], ["Al", 2.107, 2.95, 24.747], ["Al", 4.217, 9.904, 24.783], ["Al", 2.108, 16.858, 24.819]], "upper_crystal": {"fills_the_heights_above_A": 25.008, "vectors_A": [[-4.2186, 0.0, 0.0], [2.1093, -6.9603, 0.0], [2.1093, -1.8976, 0.9011]], "atoms_A": [["Ru", 6.326, 10.538, 26.135], ["Al", 4.217, 9.904, 24.783]]}}, "run_times": ["r²SCAN relaxation of the bulk, in our DFT code (2 atoms): 8 s on 16 vCPUs (AMD EPYC).", "r²SCAN relaxation of the two strained crystals, in our DFT code (2 atoms): 17 s on one H100.", "search for the boundary's low forms, on the learned potentials NEP89, PET-MAD-XS and PET-MAD, 5 runs: 9,456 to 9,623 s each on 32 vCPUs (AMD EPYC, Intel Xeon).", "anneals by molecular dynamics, and relaxations with a learned potential, and not DFT, 3 runs (314 to 332 atoms): 541 to 719 s each on one shared H100.", "r²SCAN relaxation of a form of the boundary, in our DFT code, 13 runs (314 to 336 atoms): 18 to 34 s each on one H100.", "r²SCAN single points of the grains' perfect crystals, in our DFT code (2 atoms): 8 s on 16 vCPUs (Intel Xeon 6975P-C).", "r²SCAN single point of the bicrystal, in our DFT code, 2 runs (324 to 336 atoms): 77 to 96 s each on one H100.", "r²SCAN single points of the grains' perfect crystals, in our DFT code (2 atoms): 16 s on one H100.", "PBEsol relaxation of the bulk, in our DFT code (2 atoms): 6 s on 16 vCPUs (AMD EPYC).", "PBEsol single point of the bicrystal, in our DFT code (324 atoms): 47 s on one H100.", "PBEsol single points of the grains' perfect crystals, in our DFT code (2 atoms): 15 s on one H100.", "RPBE relaxation of the bulk, in our DFT code (2 atoms): 6 s on 16 vCPUs (AMD EPYC).", "RPBE single point of the bicrystal, in our DFT code (324 atoms): 47 s on one H100.", "RPBE single points of the grains' perfect crystals, in our DFT code (2 atoms): 13 s on one H100.", "r²SCAN transmission in our DFT code, 2 runs (362 to 368 atoms): 302 to 310 s each on one H100.", "PBEsol transmission in our DFT code (362 atoms): 240 s on one H100.", "LAK transmission in our DFT code (362 atoms): 396 s on one H100."]}